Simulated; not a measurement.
{"material": "WSi₂ on 6H-SiC(0001)", "family": "contacts to silicon carbide", "design": {"semiconductor": "6H-SiC", "face": "(0001)", "contact": "WSi2"}, "name": "WSi₂ on 6H-SiC(0001)", "semiconductor": "6H-SiC", "semiconductor_face": "(0001)", "contact": "WSi2", "contact_structure": "MoSi₂ type", "contact_space_group": "I4/mmm", "spin": "none, so any magnetic order is left out", "terminating_element": null, "segregated_element": null, "method": "Periodic cells of alternating semiconductor and contact, each with two interfaces and its own orientation of the contact, which takes the strain. The learned potential PET-MAD chose each cell's endings and arrangement. Our DFT code then relaxed all but the semiconductor's middle in r²SCAN (PAW, 480 eV). A barrier joins r²SCAN's Fermi level to the bulk's HSE06 band edges through the electrostatic potential in that middle, with spin–orbit coupling in the valence edge. It is the named face's, and the interface energy is the mean of that face's and the opposite one's. The interface energy is against the bulk semiconductor and the strained contact, whose strain energy is the learned potential's, at the chemical potentials given, and against the pure element for any added atoms. A relaxation has settled once its forces are under 0.12 eV/Å and the next step promises under 0.03 eV, or once they are under 0.35 eV/Å and two steps have gained under 0.03 eV.", "check_against_measurements": {"summary": "This method failed its comparison with measurements on such contacts. Against 8 published barriers of cleanly laid or reacted contacts on bare 6H-SiC, it was 0.39 eV off (root mean square), and 0.18 eV too high on average. Seven more, on oxygen-covered 3C-SiC, were 0.71 eV too low. Over all 15, the difference between two contacts was 0.51 eV off, which is worse than the 0.41 eV of predicting none, and had the right sign in only 12 of 23 pairs that differ by 0.2 eV or more. Most compounds, and interface energies, are unchecked. The calculated gaps are 0.11 to 0.14 eV under the measured ones in Hara's thesis (Kyoto University). So these values are this method's, and aren't known to be a real contact's.", "properties": {}}, "notes": ["on this polar face the barrier is rough, as the potential's slope in the semiconductor's middle is followed in a straight line to the face", "every interface is clean and at 0 K; the search lets the outer 3 to 4 Å of each crystal mix, which for a reactive metal can take up most or all of the contact, as that may be only 11 Å thick", "the search is short and can miss the lowest arrangement, and the barriers have no image lowering or band bending", "the k-mesh is shifted to leave out the zone's centre, so states at a band's very edge aren't sampled; a negative barrier means that the Fermi level lies in the band, and its size is rough", "VASP supplied the band edges' small steps from the k-mesh to the true extrema, and the spin–orbit shift", "the search could add or remove outer atoms, so the element that meets the contact needn't be the one that usually ends this face"], "electron_barrier_eV": 1.65, "hole_barrier_eV": 1.26, "hse06_band_gap_eV": 2.91, "interface_energy_J_per_m2": 2.44, "values_are": "means over the cells", "cells_without_a_result": 0, "barrier_standard_error_eV": 0.19, "barrier_standard_error_is": "from the 0.27 eV by which such a contact's cells usually scatter", "chemical_potentials_against_the_elements_eV": {"Si": -0.23, "C": -0.48, "W": -0.47}, "cells": [{"contact_face": "(110)", "contact_strains_percent": [2.4, 1.6], "area_angstrom2": 73.8, "formula": "C72Si128W24", "electron_barrier_eV": 1.82, "hole_barrier_eV": 1.09, "interface_energy_J_per_m2": 2.63, "rough_electron_barrier_at_the_opposite_face_eV": 1.58, "k_mesh": [4, 4, 1], "largest_force_eV_per_angstrom": 0.06, "relaxation_settled": true, "thickest_mixed_layer_angstrom": 0.0, "contact_atoms": 72, "contact_atoms_over_3.6_angstrom_from_the_semiconductors": 49, "structure_from_the_learned_potential": {"lattice_angstrom": [[9.23, 0.0, 0.0], [-4.615, 7.993, 0.0], [-5.739, 2.193, 35.999]], "species": ["Si", "Si", "Si", "Si", "Si", "Si", "Si", "W", "Si", "W", "W", "W", "W", "Si", "Si", "Si", "Si", "Si", "Si", "W", "Si", "W", "W", "Si", "Si", "Si", "Si", "Si", "Si", "Si", "Si", "Si", "C", "C", "C", "C", "C", "C", "C", "C", "C", "Si", "Si", "Si", "Si", "Si", "Si", "Si", "Si", "Si", "C", "C", "C", "C", "C", "C", "C", "C", "C", "Si", "Si", "Si", "Si", "Si", "Si", "Si", "Si", "Si", "C", "C", "C", "C", "C", "C", "C", "C", "C", "Si", "Si", "Si", "Si", "Si", "Si", "Si", "Si", "Si", "C", "C", "C", "C", "C", "C", "C", "C", "C", "Si", "Si", "Si", "Si", "Si", "Si", "Si", "Si", "Si", "C", "C", "C", "C", "C", "C", "C", "C", "C", "Si", "Si", "Si", "Si", "Si", "Si", "Si", "Si", "Si", "C", "C", "C", "C", "C", "C", "C", "C", "C", "Si", "Si", "Si", "Si", "Si", "Si", "Si", "Si", "Si", "C", "C", "C", "C", "C", "C", "C", "C", "C", "Si", "Si", "Si", "Si", "Si", "Si", "Si", "Si", "Si", "C", "C", "C", "C", "C", "C", "C", "C", "C", "Si", "Si", "Si", "Si", "Si", "Si", "Si", "Si", "Si", "Si", "Si", "W", "W", "Si", "Si", "Si", "Si", "Si", "Si", "W", "W", "W", "W", "Si", "Si", "Si", "Si", "W", "W", "Si", "Si", "Si", "Si", "Si", "Si", "Si", "Si", "W", "W", "W", "W", "Si", "Si", "Si", "Si", "Si", "Si", "Si", "Si", "W", "W", "W", "W", "Si", "Si", "Si", "Si"], "cartesian_positions_angstrom": [[5.764, 4.922, -14.196], [3.456, 3.595, -14.194], [-3.459, 7.612, -14.158], [1.135, 4.914, -14.149], [3.448, 0.926, -14.139], [-1.141, 3.586, -14.134], [1.191, 7.616, -14.126], [3.452, 6.281, -14.205], [8.084, 0.938, -14.084], [5.784, 2.248, -14.172], [1.146, 2.262, -14.142], [-1.141, 6.268, -14.131], [4.615, 4.27, -12.07], [2.341, 5.578, -11.994], [-2.348, 5.579, -11.982], [4.602, 6.933, -11.953], [4.598, 1.686, -11.93], [0.008, 6.952, -11.9], [2.302, 2.949, -11.895], [6.968, 0.263, -11.863], [6.894, 2.931, -11.854], [2.262, 0.29, -11.86], [0.016, 4.234, -11.853], [0.04, 1.641, -11.671], [5.85, 1.226, -9.79], [3.375, 1.174, -9.75], [4.629, 5.104, -9.75], [2.873, 6.845, -9.722], [-1.271, 4.943, -9.706], [-2.827, 6.86, -9.698], [1.272, 4.953, -9.697], [-0.024, 7.026, -9.441], [6.132, 1.749, -7.969], [3.085, 1.743, -7.955], [4.614, 4.494, -7.914], [-1.528, 4.443, -7.888], [1.521, 4.442, -7.887], [-0.005, 1.759, -7.885], [3.041, 7.117, -7.845], [-3.037, 7.118, -7.829], [0.002, 7.092, -7.61], [-1.498, 2.621, -7.373], [1.486, 2.62, -7.371], [4.61, 2.684, -7.342], [-0.001, 0.052, -7.311], [3.064, 5.333, -7.229], [-3.067, 5.332, -7.223], [6.162, 0.012, -7.162], [3.071, 0.01, -7.146], [-0.001, 5.295, -7.135], [-0.001, -0.014, -5.366], [7.675, 2.665, -5.399], [6.157, 5.326, -5.339], [-1.548, 8.008, -5.286], [1.554, 2.666, -5.397], [-0.002, 5.307, -5.28], [1.548, 8.008, -5.296], [4.614, 2.67, -5.408], [3.069, 5.328, -5.344], [3.091, 7.11, -4.716], [6.158, 1.796, -4.73], [4.613, 4.438, -4.731], [-3.092, 7.109, -4.714], [0.0, 1.776, -4.771], [-1.547, 4.416, -4.715], [0.001, 7.106, -4.701], [3.072, 1.797, -4.728], [1.546, 4.416, -4.715], [3.077, 7.105, -2.831], [6.153, 1.776, -2.831], [4.615, 4.441, -2.831], [-3.077, 7.105, -2.831], [0.0, 1.776, -2.831], [-1.538, 4.441, -2.831], [0.0, 7.105, -2.831], [3.077, 1.776, -2.831], [1.538, 4.441, -2.831], [1.538, 6.217, -2.204], [4.615, 0.888, -2.204], [3.077, 3.553, -2.204], [4.615, 6.217, -2.204], [7.692, 0.888, -2.204], [6.153, 3.553, -2.204], [-1.538, 6.217, -2.204], [1.538, 0.888, -2.204], [0.0, 3.553, -2.204], [1.538, 6.217, -0.317], [4.615, 0.888, -0.317], [3.077, 3.553, -0.317], [4.615, 6.217, -0.317], [7.692, 0.888, -0.317], [6.153, 3.553, -0.317], [-1.538, 6.217, -0.317], [1.538, 0.888, -0.317], [0.0, 3.553, -0.317], [0.0, 0.0, 0.314], [7.692, 2.664, 0.314], [6.153, 5.329, 0.314], [-1.538, 7.993, 0.314], [1.538, 2.664, 0.314], [0.0, 5.329, 0.314], [1.538, 7.993, 0.314], [4.615, 2.664, 0.314], [3.077, 5.329, 0.314], [0.0, 0.0, 2.206], [7.692, 2.664, 2.206], [6.153, 5.329, 2.206], [-1.538, 7.993, 2.206], [1.538, 2.664, 2.206], [0.0, 5.329, 2.206], [1.538, 7.993, 2.206], [4.615, 2.664, 2.206], [3.077, 5.329, 2.206], [1.538, 6.217, 2.831], [4.615, 0.888, 2.831], [3.077, 3.553, 2.831], [4.615, 6.217, 2.831], [7.692, 0.888, 2.831], [6.153, 3.553, 2.831], [-1.538, 6.217, 2.831], [1.538, 0.888, 2.831], [0.0, 3.553, 2.831], [1.542, 6.216, 4.712], [4.616, 0.893, 4.712], [3.083, 3.557, 4.721], [4.614, 6.212, 4.724], [7.69, 0.888, 4.725], [6.147, 3.555, 4.725], [-1.541, 6.216, 4.713], [1.538, 0.888, 4.724], [-0.001, 3.554, 4.724], [3.078, 7.1, 5.352], [6.149, 1.782, 5.353], [4.615, 4.442, 5.382], [-3.081, 7.099, 5.347], [-0.002, 1.776, 5.354], [-1.546, 4.441, 5.348], [0.003, 7.108, 5.319], [3.081, 1.784, 5.344], [1.546, 4.442, 5.344], [0.005, 7.11, 7.187], [3.083, 1.787, 7.227], [1.549, 4.444, 7.228], [-3.083, 7.098, 7.234], [-1.55, 4.442, 7.235], [-0.004, 1.776, 7.248], [3.079, 7.098, 7.244], [6.147, 1.786, 7.245], [4.615, 4.442, 7.301], [-1.536, 7.995, 7.802], [0.001, 5.333, 7.802], [1.538, 7.996, 7.832], [1.544, 2.67, 7.861], [4.614, 7.986, 7.879], [7.684, 2.671, 7.88], [-3.068, 5.336, 7.927], [4.612, 2.656, 7.928], [3.066, 5.333, 7.927], [-1.526, 7.99, 9.656], [0.001, 5.346, 9.657], [1.54, 2.668, 9.749], [1.531, 7.992, 9.711], [4.618, 7.987, 9.786], [-1.545, 2.676, 9.788], [3.042, 5.338, 9.86], [4.603, 2.634, 9.861], [-3.049, 5.348, 9.866], [-0.013, 7.101, 10.274], [0.009, 1.785, 10.355], [1.448, 4.435, 10.43], [3.023, 1.704, 10.431], [-3.02, 7.18, 10.434], [-1.447, 4.459, 10.437], [6.18, 1.727, 10.459], [3.045, 7.156, 10.459], [4.611, 4.441, 10.521], [0.026, 7.123, 12.669], [0.026, 1.798, 12.724], [2.329, 0.48, 12.862], [0.036, 4.45, 12.864], [-2.285, 5.791, 12.877], [2.363, 3.146, 12.9], [6.915, 3.13, 12.889], [4.626, 7.097, 12.89], [2.364, 5.798, 12.904], [4.661, 1.822, 12.906], [6.96, 0.472, 12.896], [4.642, 4.461, 13.037], [-1.105, 6.474, 15.084], [1.166, 2.457, 15.102], [8.086, 1.12, 15.059], [1.199, 7.803, 15.061], [-3.422, 7.812, 15.077], [-1.104, 3.796, 15.078], [3.486, 6.469, 15.162], [5.801, 2.46, 15.164], [1.163, 5.127, 15.085], [3.48, 1.114, 15.083], [3.488, 3.795, 15.149], [5.802, 5.13, 15.15], [-2.251, 5.809, 17.337], [0.042, 1.804, 17.338], [2.349, 5.802, 17.358], [4.659, 1.803, 17.356], [4.642, 4.463, 17.38], [6.953, 0.468, 17.364], [0.028, 4.467, 17.349], [2.338, 0.465, 17.345], [0.024, 7.121, 17.331], [2.313, 3.114, 17.349], [4.633, 7.12, 17.358], [6.944, 3.121, 17.359], [-3.418, 7.802, 19.588], [-1.104, 3.802, 19.598], [1.208, 7.802, 19.594], [3.497, 3.799, 19.616], [3.487, 6.462, 19.615], [5.799, 2.461, 19.614], [-1.12, 6.461, 19.586], [1.181, 2.467, 19.593], [3.476, 1.125, 19.586], [1.173, 5.113, 19.6], [8.098, 1.124, 19.604], [5.78, 5.113, 19.603]]}, "structure_relaxed_in_r2scan": {"lattice_angstrom": [[9.23, 0.0, 0.0], [-4.615, 7.993, 0.0], [-5.76, 2.201, 35.992]], "species": ["Si", "Si", "Si", "Si", "Si", "Si", "Si", "W", "Si", "W", "W", "W", "W", "Si", "Si", "Si", "Si", "Si", "Si", "W", "Si", "W", "W", "Si", "Si", "Si", "Si", "Si", "Si", "Si", "Si", "Si", "C", "C", "C", "C", "C", "C", "C", "C", "C", "Si", "Si", "Si", "Si", "Si", "Si", "Si", "Si", "Si", "C", "C", "C", "C", "C", "C", "C", "C", "C", "Si", "Si", "Si", "Si", "Si", "Si", "Si", "Si", "Si", "C", "C", "C", "C", "C", "C", "C", "C", "C", "Si", "Si", "Si", "Si", "Si", "Si", "Si", "Si", "Si", "C", "C", "C", "C", "C", "C", "C", "C", "C", "Si", "Si", "Si", "Si", "Si", "Si", "Si", "Si", "Si", "C", "C", "C", "C", "C", "C", "C", "C", "C", "Si", "Si", "Si", "Si", "Si", "Si", "Si", "Si", "Si", "C", "C", "C", "C", "C", "C", "C", "C", "C", "Si", "Si", "Si", "Si", "Si", "Si", "Si", "Si", "Si", "C", "C", "C", "C", "C", "C", "C", "C", "C", "Si", "Si", "Si", "Si", "Si", "Si", "Si", "Si", "Si", "C", "C", "C", "C", "C", "C", "C", "C", "C", "Si", "Si", "Si", "Si", "Si", "Si", "Si", "Si", "Si", "Si", "Si", "W", "W", "Si", "Si", "Si", "Si", "Si", "Si", "W", "W", "W", "W", "Si", "Si", "Si", "Si", "W", "W", "Si", "Si", "Si", "Si", "Si", "Si", "Si", "Si", "W", "W", "W", "W", "Si", "Si", "Si", "Si", "Si", "Si", "Si", "Si", "W", "W", "W", "W", "Si", "Si", "Si", "Si"], "cartesian_positions_angstrom": [[5.784, 4.914, -14.169], [3.458, 3.584, -14.154], [-3.457, 7.597, -14.13], [1.153, 4.91, -14.126], [3.464, 0.913, -14.128], [-1.133, 3.572, -14.098], [1.199, 7.599, -14.102], [3.475, 6.265, -14.161], [8.107, 0.922, -14.081], [5.803, 2.24, -14.099], [1.164, 2.253, -14.11], [-1.125, 6.258, -14.109], [4.639, 4.243, -12.038], [2.37, 5.545, -11.934], [-2.316, 5.58, -11.936], [4.62, 6.922, -11.887], [4.564, 1.649, -11.894], [0.027, 6.928, -11.902], [2.29, 2.921, -11.867], [6.986, 0.233, -11.87], [6.937, 2.904, -11.795], [2.278, 0.277, -11.867], [0.032, 4.232, -11.83], [0.045, 1.615, -11.7], [5.896, 1.309, -9.828], [3.378, 1.134, -9.735], [4.58, 5.096, -9.744], [2.864, 6.872, -9.71], [-1.273, 4.925, -9.679], [-2.756, 6.895, -9.682], [1.259, 4.94, -9.67], [-0.05, 7.006, -9.432], [6.134, 1.758, -7.988], [3.091, 1.742, -7.96], [4.611, 4.501, -7.922], [-1.534, 4.442, -7.875], [1.525, 4.444, -7.877], [-0.004, 1.759, -7.912], [3.033, 7.125, -7.844], [-3.038, 7.117, -7.829], [0.007, 7.09, -7.608], [-1.492, 2.623, -7.364], [1.487, 2.619, -7.364], [4.612, 2.689, -7.342], [-0.001, 0.056, -7.31], [3.063, 5.342, -7.219], [-3.071, 5.336, -7.215], [6.155, 0.019, -7.159], [3.075, 0.008, -7.134], [-0.001, 5.3, -7.12], [-0.002, -0.013, -5.372], [7.674, 2.666, -5.4], [6.156, 5.33, -5.337], [-1.549, 8.01, -5.285], [1.552, 2.665, -5.399], [-0.003, 5.308, -5.275], [1.547, 8.016, -5.3], [4.614, 2.673, -5.409], [3.069, 5.333, -5.339], [3.089, 7.115, -4.712], [6.156, 1.8, -4.726], [4.613, 4.439, -4.728], [-3.094, 7.112, -4.71], [-0.002, 1.776, -4.765], [-1.548, 4.416, -4.711], [0.001, 7.11, -4.697], [3.071, 1.799, -4.725], [1.545, 4.416, -4.712], [3.077, 7.105, -2.831], [6.153, 1.776, -2.831], [4.615, 4.441, -2.831], [-3.077, 7.105, -2.831], [0.0, 1.776, -2.831], [-1.538, 4.441, -2.831], [0.0, 7.105, -2.831], [3.077, 1.776, -2.831], [1.538, 4.441, -2.831], [1.538, 6.217, -2.204], [4.615, 0.888, -2.204], [3.077, 3.553, -2.204], [4.615, 6.217, -2.204], [7.692, 0.888, -2.204], [6.153, 3.553, -2.204], [-1.538, 6.217, -2.204], [1.538, 0.888, -2.204], [0.0, 3.553, -2.204], [1.538, 6.217, -0.317], [4.615, 0.888, -0.317], [3.077, 3.553, -0.317], [4.615, 6.217, -0.317], [7.692, 0.888, -0.317], [6.153, 3.553, -0.317], [-1.538, 6.217, -0.317], [1.538, 0.888, -0.317], [0.0, 3.553, -0.317], [0.0, 0.0, 0.314], [7.692, 2.664, 0.314], [6.153, 5.329, 0.314], [-1.538, 7.993, 0.314], [1.538, 2.664, 0.314], [0.0, 5.329, 0.314], [1.538, 7.993, 0.314], [4.615, 2.664, 0.314], [3.077, 5.329, 0.314], [0.0, 0.0, 2.206], [7.692, 2.664, 2.206], [6.153, 5.329, 2.206], [-1.538, 7.993, 2.206], [1.538, 2.664, 2.206], [0.0, 5.329, 2.206], [1.538, 7.993, 2.206], [4.615, 2.664, 2.206], [3.077, 5.329, 2.206], [1.538, 6.217, 2.831], [4.615, 0.888, 2.831], [3.077, 3.553, 2.831], [4.615, 6.217, 2.831], [7.692, 0.888, 2.831], [6.153, 3.553, 2.831], [-1.538, 6.217, 2.831], [1.538, 0.888, 2.831], [0.0, 3.553, 2.831], [1.544, 6.216, 4.709], [4.617, 0.894, 4.709], [3.085, 3.558, 4.72], [4.616, 6.211, 4.723], [7.69, 0.888, 4.723], [6.149, 3.557, 4.723], [-1.539, 6.217, 4.712], [1.541, 0.888, 4.721], [0.001, 3.555, 4.721], [3.081, 7.1, 5.349], [6.15, 1.783, 5.349], [4.616, 4.442, 5.381], [-3.079, 7.1, 5.346], [-0.0, 1.777, 5.348], [-1.545, 4.442, 5.346], [0.006, 7.109, 5.316], [3.083, 1.784, 5.342], [1.548, 4.443, 5.342], [0.01, 7.112, 7.179], [3.084, 1.788, 7.224], [1.552, 4.443, 7.224], [-3.079, 7.097, 7.231], [-1.547, 4.444, 7.231], [-0.002, 1.776, 7.238], [3.085, 7.097, 7.24], [6.15, 1.788, 7.24], [4.618, 4.443, 7.306], [-1.531, 7.995, 7.799], [0.005, 5.335, 7.799], [1.546, 7.998, 7.824], [1.544, 2.669, 7.856], [4.62, 7.987, 7.872], [7.688, 2.674, 7.872], [-3.062, 5.339, 7.932], [4.612, 2.653, 7.928], [3.065, 5.334, 7.929], [-1.512, 7.99, 9.652], [0.009, 5.355, 9.653], [1.539, 2.666, 9.74], [1.544, 7.997, 9.707], [4.625, 7.988, 9.771], [-1.54, 2.679, 9.772], [3.049, 5.337, 9.869], [4.607, 2.638, 9.868], [-3.042, 5.35, 9.874], [0.001, 7.107, 10.271], [0.006, 1.781, 10.339], [1.446, 4.432, 10.433], [3.022, 1.702, 10.432], [-3.009, 7.187, 10.442], [-1.435, 4.461, 10.443], [6.19, 1.736, 10.453], [3.06, 7.158, 10.453], [4.621, 4.445, 10.544], [0.015, 7.126, 12.637], [0.009, 1.782, 12.683], [2.319, 0.468, 12.872], [0.023, 4.447, 12.875], [-2.273, 5.797, 12.858], [2.339, 3.127, 12.879], [6.905, 3.134, 12.866], [4.624, 7.083, 12.864], [2.348, 5.775, 12.872], [4.635, 1.816, 12.871], [6.944, 0.462, 12.901], [4.634, 4.454, 13.061], [-1.112, 6.47, 15.106], [1.159, 2.448, 15.119], [8.084, 1.117, 15.039], [1.184, 7.795, 15.039], [-3.435, 7.799, 15.063], [-1.12, 3.793, 15.065], [3.482, 6.458, 15.16], [5.795, 2.458, 15.16], [1.168, 5.12, 15.071], [3.476, 1.12, 15.068], [3.468, 3.783, 15.13], [5.807, 5.133, 15.134], [-2.268, 5.799, 17.347], [0.031, 1.802, 17.337], [2.336, 5.797, 17.35], [4.646, 1.798, 17.344], [4.636, 4.456, 17.391], [6.948, 0.463, 17.372], [0.019, 4.464, 17.368], [2.331, 0.456, 17.366], [0.019, 7.117, 17.333], [2.309, 3.114, 17.354], [4.628, 7.119, 17.348], [6.939, 3.12, 17.35], [-3.427, 7.801, 19.602], [-1.116, 3.796, 19.611], [1.195, 7.8, 19.593], [3.489, 3.798, 19.616], [3.481, 6.461, 19.632], [5.792, 2.454, 19.627], [-1.128, 6.449, 19.613], [1.174, 2.47, 19.618], [3.473, 1.117, 19.596], [1.166, 5.116, 19.613], [8.091, 1.12, 19.601], [5.773, 5.113, 19.608]]}}, {"contact_face": "(110)", "contact_strains_percent": [4.3, 3.5], "area_angstrom2": 57.4, "formula": "C64Si99W16", "electron_barrier_eV": 1.48, "hole_barrier_eV": 1.43, "interface_energy_J_per_m2": 2.25, "rough_electron_barrier_at_the_opposite_face_eV": 1.28, "k_mesh": [4, 4, 1], "largest_force_eV_per_angstrom": 0.132, "relaxation_settled": true, "thickest_mixed_layer_angstrom": 0.0, "contact_atoms": 52, "contact_atoms_over_3.6_angstrom_from_the_semiconductors": 34, "structure_from_the_learned_potential": {"lattice_angstrom": [[-1.538, 7.993, 0.0], [-6.153, -5.329, 0.0], [-2.286, -2.966, 36.332]], "species": ["Si", "Si", "Si", "Si", "Si", "Si", "W", "W", "W", "W", "Si", "Si", "Si", "Si", "Si", "Si", "C", "C", "C", "C", "C", "C", "C", "Si", "Si", "Si", "Si", "Si", "Si", "Si", "C", "C", "C", "C", "C", "C", "C", "Si", "Si", "Si", "Si", "Si", "Si", "Si", "C", "C", "C", "C", "C", "C", "C", "Si", "Si", "Si", "Si", "Si", "Si", "Si", "C", "C", "C", "C", "C", "C", "C", "Si", "Si", "Si", "Si", "Si", "Si", "Si", "C", "C", "C", "C", "C", "C", "C", "Si", "Si", "Si", "Si", "Si", "Si", "Si", "C", "C", "C", "C", "C", "C", "C", "Si", "Si", "Si", "Si", "Si", "Si", "Si", "C", "C", "C", "C", "C", "C", "C", "Si", "Si", "Si", "Si", "Si", "Si", "Si", "C", "C", "C", "C", "C", "C", "C", "Si", "Si", "Si", "Si", "Si", "Si", "Si", "C", "C", "C", "C", "C", "C", "C", "Si", "Si", "Si", "Si", "Si", "Si", "Si", "C", "Si", "Si", "W", "Si", "Si", "W", "W", "Si", "Si", "W", "W", "Si", "Si", "Si", "W", "Si", "Si", "Si", "Si", "Si", "Si", "W", "W", "W", "Si", "Si", "Si", "Si", "Si", "Si", "W", "W", "W", "Si", "Si", "Si"], "cartesian_positions_angstrom": [[-5.142, -0.988, -14.575], [-1.025, 2.558, -14.557], [-0.511, -0.128, -14.4], [-5.676, 1.7, -14.422], [-2.503, -1.937, -14.342], [-3.675, 3.439, -14.309], [-4.603, -3.695, -14.548], [-1.594, 5.246, -14.516], [-3.075, 0.766, -14.343], [-6.147, -1.837, -12.471], [-3.63, -1.747, -12.273], [-2.508, 3.548, -12.248], [-4.77, 0.518, -12.244], [-1.402, 1.227, -12.247], [-7.164, 0.524, -12.204], [-5.15, -4.183, -12.203], [-3.089, -1.777, -10.444], [-3.064, 3.58, -10.421], [-1.509, 6.207, -10.407], [-6.186, 3.543, -10.393], [-1.561, 0.895, -10.38], [-4.595, 0.887, -10.377], [-6.15, -1.783, -10.269], [-4.624, 4.439, -9.825], [-1.538, -0.894, -9.843], [-3.08, 1.785, -9.774], [-1.517, 4.437, -9.719], [-4.624, -0.896, -9.717], [-6.14, 1.776, -9.764], [-6.172, -3.539, -9.705], [-4.62, 4.439, -7.915], [-1.539, -0.896, -7.923], [-3.078, 1.786, -7.882], [-6.15, 1.774, -7.878], [-1.548, 4.447, -7.842], [-4.602, -0.885, -7.843], [-6.16, -3.567, -7.834], [-3.089, 5.333, -7.249], [-3.064, 0.004, -7.244], [-4.616, 2.669, -7.246], [-4.613, -2.67, -7.234], [-1.544, 7.978, -7.24], [-6.151, 0.0, -7.225], [-1.543, 2.666, -7.222], [-4.614, -2.668, -5.343], [-6.153, 0.0, -5.338], [-3.07, 0.003, -5.349], [-4.617, 2.667, -5.351], [-0.003, -0.009, -5.347], [-1.541, 2.665, -5.337], [-3.084, 5.331, -5.352], [-6.155, -3.557, -4.72], [-1.542, 4.443, -4.72], [-4.611, -0.889, -4.721], [-6.153, 1.776, -4.718], [-1.54, -0.89, -4.717], [-3.078, 1.777, -4.718], [-4.616, 4.441, -4.717], [-6.153, -3.553, -2.831], [-1.538, 4.441, -2.831], [-4.615, -0.888, -2.831], [-6.153, 1.776, -2.831], [-1.538, -0.888, -2.831], [-3.077, 1.776, -2.831], [-4.615, 4.441, -2.831], [-1.538, 0.888, -2.204], [-3.077, 3.553, -2.204], [-6.153, -1.776, -2.204], [-1.538, 6.217, -2.204], [-3.077, -1.776, -2.204], [-4.615, 0.888, -2.204], [-6.153, 3.553, -2.204], [-1.538, 0.888, -0.317], [-3.077, 3.553, -0.317], [-6.153, -1.776, -0.317], [-1.538, 6.217, -0.317], [-3.077, -1.776, -0.317], [-4.615, 0.888, -0.317], [-6.153, 3.553, -0.317], [-4.615, -2.664, 0.314], [-6.153, 0.0, 0.314], [-3.077, 0.0, 0.314], [-4.615, 2.664, 0.314], [0.0, 0.0, 0.314], [-1.538, 2.664, 0.314], [-3.077, 5.329, 0.314], [-4.615, -2.664, 2.206], [-6.153, 0.0, 2.206], [-3.077, 0.0, 2.206], [-4.615, 2.664, 2.206], [0.0, 0.0, 2.206], [-1.538, 2.664, 2.206], [-3.077, 5.329, 2.206], [-1.538, 0.888, 2.831], [-3.077, 3.553, 2.831], [-6.153, -1.776, 2.831], [-1.538, 6.217, 2.831], [-3.077, -1.776, 2.831], [-4.615, 0.888, 2.831], [-6.153, 3.553, 2.831], [-1.538, 0.888, 4.719], [-3.072, 3.547, 4.719], [-6.149, -1.773, 4.72], [-1.543, 6.217, 4.725], [-3.076, -1.773, 4.718], [-4.616, 0.892, 4.722], [-6.154, 3.552, 4.718], [-6.156, -3.55, 5.342], [-1.537, 4.438, 5.348], [-4.61, -0.881, 5.351], [-6.159, 1.776, 5.352], [-1.543, -0.884, 5.359], [-3.074, 1.769, 5.357], [-4.61, 4.44, 5.332], [-4.605, 4.443, 7.207], [-6.157, -3.542, 7.225], [-1.538, 4.435, 7.238], [-4.608, -0.879, 7.243], [-6.163, 1.778, 7.244], [-3.074, 1.761, 7.252], [-1.544, -0.877, 7.254], [-4.606, -2.666, 7.822], [-4.607, 2.67, 7.841], [-3.072, 5.336, 7.856], [-6.154, -0.009, 7.87], [-0.011, 0.023, 7.877], [-1.545, 2.66, 7.884], [-3.079, -0.006, 7.937], [-4.588, -2.678, 9.69], [-4.613, 2.676, 9.713], [-3.064, 5.343, 9.742], [-6.155, -5.279, 9.771], [-6.16, -0.014, 9.776], [-1.556, 2.655, 9.793], [-3.088, -0.023, 9.879], [-6.153, 1.794, 10.3], [-4.59, 4.444, 10.334], [-1.557, 4.442, 10.39], [-6.119, -3.478, 10.41], [-4.661, -0.974, 10.449], [-3.121, 1.787, 10.495], [-1.485, -0.893, 10.505], [-6.132, 1.809, 12.122], [-4.346, 4.874, 12.759], [-1.791, 4.081, 12.787], [-5.38, -2.178, 12.923], [-1.33, 1.367, 12.947], [-3.257, -0.418, 12.989], [-3.761, 2.165, 13.018], [-2.361, 6.77, 13.026], [-6.575, 3.319, 13.06], [-5.709, 0.309, 13.086], [-5.366, 4.043, 15.145], [-6.926, -0.424, 15.16], [-2.814, 3.136, 15.147], [-3.316, 5.813, 15.147], [-6.405, -3.045, 15.154], [-2.295, 0.481, 15.244], [-4.349, -1.333, 15.164], [-4.814, 1.381, 15.199], [-7.467, 2.239, 15.198], [-1.765, 4.05, 17.414], [-3.307, -0.407, 17.407], [-6.372, 3.161, 17.403], [-3.85, 2.27, 17.417], [-5.373, -2.189, 17.393], [-2.289, 6.678, 17.418], [-5.911, 0.455, 17.406], [-1.281, 1.356, 17.41], [-4.368, 4.892, 17.412], [-3.305, 5.803, 19.645], [-4.871, 1.354, 19.65], [-6.365, -3.047, 19.646], [-5.409, 4.054, 19.65], [-6.876, -0.449, 19.646], [-2.304, 0.481, 19.613], [-7.413, 2.254, 19.644], [-2.83, 3.129, 19.649], [-4.377, -1.334, 19.653]]}, "structure_relaxed_in_r2scan": {"lattice_angstrom": [[-1.538, 7.993, 0.0], [-6.153, -5.329, 0.0], [-2.304, -3.002, 36.3]], "species": ["Si", "Si", "Si", "Si", "Si", "Si", "W", "W", "W", "W", "Si", "Si", "Si", "Si", "Si", "Si", "C", "C", "C", "C", "C", "C", "C", "Si", "Si", "Si", "Si", "Si", "Si", "Si", "C", "C", "C", "C", "C", "C", "C", "Si", "Si", "Si", "Si", "Si", "Si", "Si", "C", "C", "C", "C", "C", "C", "C", "Si", "Si", "Si", "Si", "Si", "Si", "Si", "C", "C", "C", "C", "C", "C", "C", "Si", "Si", "Si", "Si", "Si", "Si", "Si", "C", "C", "C", "C", "C", "C", "C", "Si", "Si", "Si", "Si", "Si", "Si", "Si", "C", "C", "C", "C", "C", "C", "C", "Si", "Si", "Si", "Si", "Si", "Si", "Si", "C", "C", "C", "C", "C", "C", "C", "Si", "Si", "Si", "Si", "Si", "Si", "Si", "C", "C", "C", "C", "C", "C", "C", "Si", "Si", "Si", "Si", "Si", "Si", "Si", "C", "C", "C", "C", "C", "C", "C", "Si", "Si", "Si", "Si", "Si", "Si", "Si", "C", "Si", "Si", "W", "Si", "Si", "W", "W", "Si", "Si", "W", "W", "Si", "Si", "Si", "W", "Si", "Si", "Si", "Si", "Si", "Si", "W", "W", "W", "Si", "Si", "Si", "Si", "Si", "Si", "W", "W", "W", "Si", "Si", "Si"], "cartesian_positions_angstrom": [[-5.119, -0.892, -14.548], [-1.033, 2.661, -14.548], [-0.486, -0.062, -14.302], [-5.631, 1.818, -14.307], [-2.474, -1.804, -14.334], [-3.624, 3.562, -14.279], [-4.523, -3.555, -14.449], [-1.566, 5.343, -14.489], [-3.048, 0.845, -14.321], [-6.156, -1.787, -12.473], [-3.663, -1.83, -12.272], [-2.507, 3.592, -12.219], [-4.762, 0.527, -12.237], [-1.392, 1.253, -12.245], [-7.158, 0.576, -12.179], [-5.165, -4.218, -12.188], [-3.086, -1.798, -10.452], [-3.067, 3.574, -10.408], [-1.51, 6.201, -10.389], [-6.189, 3.54, -10.388], [-1.554, 0.894, -10.386], [-4.588, 0.874, -10.374], [-6.15, -1.784, -10.269], [-4.626, 4.43, -9.814], [-1.536, -0.9, -9.846], [-3.075, 1.778, -9.769], [-1.511, 4.432, -9.712], [-4.624, -0.91, -9.723], [-6.139, 1.77, -9.759], [-6.169, -3.537, -9.702], [-4.622, 4.436, -7.906], [-1.541, -0.898, -7.922], [-3.077, 1.784, -7.878], [-6.148, 1.77, -7.874], [-1.548, 4.442, -7.837], [-4.602, -0.892, -7.846], [-6.162, -3.568, -7.832], [-3.089, 5.33, -7.248], [-3.065, -0.0, -7.247], [-4.615, 2.666, -7.244], [-4.614, -2.674, -7.233], [-1.545, 7.976, -7.243], [-6.15, -0.004, -7.228], [-1.544, 2.663, -7.221], [-4.614, -2.67, -5.343], [-6.151, -0.002, -5.34], [-3.07, 0.002, -5.35], [-4.615, 2.665, -5.349], [-0.003, -0.011, -5.347], [-1.541, 2.663, -5.335], [-3.085, 5.331, -5.35], [-6.154, -3.558, -4.719], [-1.542, 4.442, -4.719], [-4.611, -0.89, -4.72], [-6.153, 1.774, -4.718], [-1.54, -0.891, -4.717], [-3.078, 1.776, -4.717], [-4.616, 4.44, -4.716], [-6.153, -3.553, -2.831], [-1.538, 4.441, -2.831], [-4.615, -0.888, -2.831], [-6.153, 1.776, -2.831], [-1.538, -0.888, -2.831], [-3.077, 1.776, -2.831], [-4.615, 4.441, -2.831], [-1.538, 0.888, -2.204], [-3.077, 3.553, -2.204], [-6.153, -1.776, -2.204], [-1.538, 6.217, -2.204], [-3.077, -1.776, -2.204], [-4.615, 0.888, -2.204], [-6.153, 3.553, -2.204], [-1.538, 0.888, -0.317], [-3.077, 3.553, -0.317], [-6.153, -1.776, -0.317], [-1.538, 6.217, -0.317], [-3.077, -1.776, -0.317], [-4.615, 0.888, -0.317], [-6.153, 3.553, -0.317], [-4.615, -2.664, 0.314], [-6.153, 0.0, 0.314], [-3.077, 0.0, 0.314], [-4.615, 2.664, 0.314], [0.0, 0.0, 0.314], [-1.538, 2.664, 0.314], [-3.077, 5.329, 0.314], [-4.615, -2.664, 2.206], [-6.153, 0.0, 2.206], [-3.077, 0.0, 2.206], [-4.615, 2.664, 2.206], [0.0, 0.0, 2.206], [-1.538, 2.664, 2.206], [-3.077, 5.329, 2.206], [-1.538, 0.888, 2.831], [-3.077, 3.553, 2.831], [-6.153, -1.776, 2.831], [-1.538, 6.217, 2.831], [-3.077, -1.776, 2.831], [-4.615, 0.888, 2.831], [-6.153, 3.553, 2.831], [-1.54, 0.881, 4.718], [-3.073, 3.541, 4.716], [-6.151, -1.777, 4.718], [-1.544, 6.212, 4.722], [-3.076, -1.778, 4.717], [-4.617, 0.886, 4.72], [-6.155, 3.548, 4.715], [-6.157, -3.556, 5.339], [-1.539, 4.432, 5.347], [-4.612, -0.887, 5.35], [-6.16, 1.77, 5.347], [-1.543, -0.891, 5.359], [-3.075, 1.762, 5.354], [-4.61, 4.434, 5.329], [-4.606, 4.43, 7.2], [-6.159, -3.557, 7.219], [-1.541, 4.423, 7.236], [-4.612, -0.891, 7.241], [-6.164, 1.766, 7.234], [-3.075, 1.749, 7.25], [-1.545, -0.893, 7.259], [-4.607, -2.68, 7.817], [-4.612, 2.657, 7.835], [-3.077, 5.317, 7.861], [-6.158, -0.018, 7.866], [-0.009, 0.01, 7.875], [-1.544, 2.645, 7.88], [-3.083, -0.021, 7.937], [-4.583, -2.687, 9.683], [-4.617, 2.663, 9.707], [-3.071, 5.321, 9.757], [-6.153, -5.291, 9.771], [-6.167, -0.017, 9.769], [-1.548, 2.641, 9.78], [-3.087, -0.033, 9.89], [-6.154, 1.789, 10.3], [-4.6, 4.426, 10.331], [-1.559, 4.418, 10.376], [-6.11, -3.486, 10.406], [-4.671, -0.977, 10.451], [-3.118, 1.784, 10.5], [-1.479, -0.906, 10.519], [-6.124, 1.856, 12.126], [-4.349, 4.974, 12.796], [-1.773, 4.136, 12.767], [-5.348, -2.128, 12.919], [-1.311, 1.437, 12.934], [-3.25, -0.354, 12.977], [-3.759, 2.221, 13.007], [-2.366, 6.854, 13.048], [-6.589, 3.363, 13.047], [-5.683, 0.363, 13.078], [-5.344, 4.111, 15.133], [-6.91, -0.365, 15.156], [-2.798, 3.199, 15.128], [-3.305, 5.877, 15.145], [-6.404, -2.981, 15.152], [-2.281, 0.556, 15.231], [-4.323, -1.27, 15.16], [-4.809, 1.444, 15.182], [-7.442, 2.313, 15.189], [-1.758, 4.116, 17.416], [-3.303, -0.334, 17.403], [-6.357, 3.228, 17.404], [-3.836, 2.338, 17.428], [-5.36, -2.125, 17.385], [-2.276, 6.738, 17.429], [-5.905, 0.51, 17.405], [-1.268, 1.419, 17.404], [-4.346, 4.956, 17.411], [-3.298, 5.882, 19.677], [-4.862, 1.422, 19.644], [-6.353, -2.986, 19.641], [-5.391, 4.128, 19.649], [-6.878, -0.383, 19.665], [-2.285, 0.532, 19.612], [-7.399, 2.32, 19.645], [-2.813, 3.205, 19.667], [-4.371, -1.277, 19.648]]}}], "notes_on_the_results": {"notes": ["the chemical potentials given are in the middle of the range that the two crystals allow; the search could add or remove atoms at those, as if from a reservoir, and the interface energy includes what that gained; had the two crystals been their only source, with pure elements left over, the same cells would give about 2.6 J/m², or less if those elements reacted in turn"]}, "run_times": ["structure search with the learned potential PET-MAD, 3 runs (179 to 224 atoms): 805 to 1,189 s each on 16 vCPUs (AMD EPYC).", "r²SCAN relaxation in our DFT code, 2 runs (179 to 224 atoms): 262 to 331 s each on 16 vCPUs (AMD EPYC, Intel Xeon).", "r²SCAN single point in our DFT code (224 atoms): 647 s on 16 vCPUs (AMD EPYC).", "r²SCAN single point in our DFT code (179 atoms): 115 s on 16 vCPUs (AMD EPYC)."]}